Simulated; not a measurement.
{"material": "Ge/In₀.₄₃₇₅Ga₀.₅₆₂₅P on Ge(110)", "family": "junctions between semiconductors of different families", "design": {"substrate": "Ge", "face": "110", "first": "Ge", "second": "In0.4375Ga0.5625P"}, "junction": "Ge/In₀.₄₃₇₅Ga₀.₅₆₂₅P on Ge(110)", "substrate": "Ge", "face": "110", "method": "VASP. Each layer is strained to the substrate's lattice and relaxed in r²SCAN+rVV10. Its band edges are HSE06's, plus the shift that spin–orbit coupling gives the valence edge in r²SCAN. A superlattice of the two, relaxed in r²SCAN, lines them up. An alloy's conduction edge is the centre of its lowest unfolded valley. Its valence edge comes from the centre of its cell's three top levels, split again by the standard three-band formula, with its parents' calculated splitting under this strain and the cell's own strength of spin–orbit coupling.", "check_against_measurements": {"summary": "Against 14 measured junctions between families, the barrier for holes missed by 0.38 eV on average and by up to 0.75. Ten have germanium or its tin alloy as one side, six of them from one laboratory, and all ten steps came out too large in size. Only two join a III–V to a II–VI, and both came out about 0.2 eV too small. The other two, with silicon and copper chloride, came out 0.6 eV too small, and silicon-rich layers were left out of these rules after that was seen. Ten were measured on (001), where the offset depends on the interface's make-up, and all were calculated on (110). Barriers for electrons missed by 0.34 on average, their changes were no better than predicting none, and the gaps weren't scored.", "properties": {"barrier for holes": {"bar": "missed, with values 0.38 eV off on average against a bar of 0.34, though its error in a change is 0.17 where predicting no change has 0.49", "least_change_taken_as_resolved": "0.65 eV"}}, "failed": {"barrier for electrons": "an error in a change of 0.34 eV, against a bar of 0.17 and 0.33 for predicting no change"}}, "limits": "The atoms are at rest and the interfaces abrupt. Each layer is taken as coherent and uniform, whether or not it could be grown so. This method's gaps are mostly too small, by up to about 0.3 eV in cubic III–V compounds, 0.5 in cubic II–VI ones and 0.9 in ZnO, so it can close a narrow gap that is really open. Real interfaces between families mix and dope each other, which is left out. Against the centre of the top levels in cells of 256 atoms, in r²SCAN without spin–orbit coupling, an alloy's valence edge was mostly within 0.04 eV, but up to 0.12 too low in alloys of very unlike anions, whose highest, partly localised level lay up to 0.18 above it. The small cell also mixes the valleys, so the conduction edge can lie 0.3 eV above the cell's lowest level, and is then uncertain by about 0.1.", "definition": "A barrier is the step in energy that a carrier meets in passing from the first layer into the second, as the mean of the superlattice's two interfaces. For electrons it is the second layer's conduction edge less the first's, and for holes the first layer's valence edge less the second's.", "barriers_eV": {"HSE06": {"electrons": 0.224, "holes": 0.926}, "HSE06 with spin–orbit coupling": {"electrons": 0.224, "holes": 1.002}}, "alignment_as_calculated": "of type I, with both carriers in the first layer, though its smaller barrier is near enough to zero for the method's error to change the type", "first_layer": {"material": "Ge", "cell": "four atoms", "unstrained_a_by_Vegards_law_A": 5.65, "mean_strain_in_plane_percent": 0.0, "strain_along_growth_axis_percent": -0.0, "mean_tensile_stress_in_plane_GPa": -0.1, "mean_bond_lengths_A": {"Ge–Ge": 2.447}, "band_gap_eV": {"HSE06": 0.812, "HSE06 with spin–orbit coupling": 0.716}, "HSE06_valleys_above_conduction_edge_eV": {"L": [-0.0, -0.0, 0.0, 0.0], "Γ": [0.09], "Δ": [0.24, 0.24, 0.24], "X": [0.44, 0.44, 0.44]}, "r2SCAN_splitting_of_top_two_valence_bands_eV": 0.0, "structure_before_relaxing": {"cell_A": [[3.995, 0.0, 0.0], [0.0, 5.65, 0.0], [0.0, 0.0, 3.995]], "symbols": ["Ge", "Ge", "Ge", "Ge"], "positions_A": [[0.0, 0.0, 0.999], [0.0, 1.412, 2.996], [1.998, 2.825, 2.996], [1.998, 4.238, 0.999]]}, "structure_after_relaxing": {"cell_A": [[3.995, 0.0, 0.0], [0.0, 5.65, 0.0], [0.0, 0.0, 3.995]], "symbols": ["Ge", "Ge", "Ge", "Ge"], "positions_A": [[0.0, 0.0, 0.999], [0.0, 1.412, 2.996], [1.998, 2.825, 2.996], [1.998, 4.238, 0.999]]}}, "second_layer": {"material": "In0.4375Ga0.5625P", "cell": "one special quasirandom structure of 32 atoms", "unstrained_a_by_Vegards_law_A": 5.632, "mean_strain_in_plane_percent": 0.32, "strain_along_growth_axis_percent": -0.18, "mean_tensile_stress_in_plane_GPa": 0.7, "mean_bond_lengths_A": {"Ga–P": 2.379, "In–P": 2.53}, "band_gap_eV": {"HSE06": 1.961, "HSE06 with spin–orbit coupling": 1.942}, "HSE06_valleys_above_conduction_edge_eV": {"Γ": [0.0], "X": [0.33, 0.33, 0.23], "Δ": [0.35, 0.35, 0.24], "L": [0.25, 0.26, 0.31, 0.33]}, "splitting_of_top_two_valence_bands_from_its_parents_under_this_strain_eV": 0.025, "small_cells_own_highest_level_above_the_valence_edge_eV": 0.013, "structure_before_relaxing": {"cell_A": [[7.99, 0.0, 0.0], [0.0, 11.3, 0.0], [0.0, 0.0, 7.95]], "symbols": ["In", "P", "In", "P", "Ga", "P", "Ga", "P", "In", "P", "In", "P", "Ga", "P", "In", "P", "In", "P", "Ga", "P", "Ga", "P", "Ga", "P", "Ga", "P", "In", "P", "Ga", "P", "Ga", "P"], "positions_A": [[0.0, 0.0, 0.994], [0.0, 1.412, 2.981], [1.998, 2.825, 2.981], [1.998, 4.238, 0.994], [0.0, 0.0, 4.969], [0.0, 1.412, 6.956], [1.998, 2.825, 6.956], [1.998, 4.238, 4.969], [0.0, 5.65, 0.994], [0.0, 7.062, 2.981], [1.998, 8.475, 2.981], [1.998, 9.888, 0.994], [0.0, 5.65, 4.969], [0.0, 7.062, 6.956], [1.998, 8.475, 6.956], [1.998, 9.888, 4.969], [3.995, 0.0, 0.994], [3.995, 1.412, 2.981], [5.993, 2.825, 2.981], [5.993, 4.238, 0.994], [3.995, 0.0, 4.969], [3.995, 1.412, 6.956], [5.993, 2.825, 6.956], [5.993, 4.238, 4.969], [3.995, 5.65, 0.994], [3.995, 7.062, 2.981], [5.993, 8.475, 2.981], [5.993, 9.888, 0.994], [3.995, 5.65, 4.969], [3.995, 7.062, 6.956], [5.993, 8.475, 6.956], [5.993, 9.888, 4.969]]}, "structure_after_relaxing": {"cell_A": [[7.99, 0.0, 0.0], [0.0, 11.3, 0.0], [0.0, 0.0, 7.951]], "symbols": ["In", "P", "In", "P", "Ga", "P", "Ga", "P", "In", "P", "In", "P", "Ga", "P", "In", "P", "In", "P", "Ga", "P", "Ga", "P", "Ga", "P", "Ga", "P", "In", "P", "Ga", "P", "Ga", "P"], "positions_A": [[-0.04, 0.046, 0.959], [-0.111, 1.441, 3.073], [2.011, 2.847, 3.027], [2.094, 4.213, 0.885], [-0.039, 0.072, 5.007], [-0.001, 1.553, 6.868], [2.014, 2.864, 6.902], [1.993, 4.344, 5.072], [-0.029, 5.598, 0.958], [0.002, 6.95, 3.092], [2.023, 8.447, 3.05], [1.997, 9.886, 1.0], [-0.038, 5.603, 5.004], [-0.105, 7.064, 6.844], [2.021, 8.447, 6.9], [2.005, 10.099, 4.976], [4.032, 0.049, 0.956], [4.103, 1.418, 3.084], [5.976, 2.84, 3.035], [5.908, 4.106, 0.997], [4.026, 0.064, 5.006], [3.995, 1.53, 6.851], [5.978, 2.852, 6.911], [5.991, 4.235, 4.973], [4.038, 5.574, 0.956], [3.998, 6.857, 2.986], [5.971, 8.444, 3.04], [5.99, 9.766, 0.886], [4.027, 5.595, 4.997], [4.104, 6.972, 6.939], [5.975, 8.444, 6.9], [5.976, 9.979, 5.078]]}}, "superlattice_before_relaxing": {"cell_A": [[7.99, 0.0, 0.0], [0.0, 11.3, 0.0], [0.0, 0.0, 31.882]], "symbols": ["Ge", "Ge", "Ge", "Ge", "Ge", "Ge", "Ge", "Ge", "Ge", "Ge", "Ge", "Ge", "Ge", "Ge", "Ge", "Ge", "Ge", "Ge", "Ge", "Ge", "Ge", "Ge", "Ge", "Ge", "Ge", "Ge", "Ge", "Ge", "Ge", "Ge", "Ge", "Ge", "Ge", "Ge", "Ge", "Ge", "Ge", "Ge", "Ge", "Ge", "Ge", "Ge", "Ge", "Ge", "Ge", "Ge", "Ge", "Ge", "Ge", "Ge", "Ge", "Ge", "Ge", "Ge", "Ge", "Ge", "Ge", "Ge", "Ge", "Ge", "Ge", "Ge", "Ge", "Ge", "In", "P", "In", "P", "Ga", "P", "Ga", "P", "In", "P", "In", "P", "Ga", "P", "In", "P", "In", "P", "Ga", "P", "Ga", "P", "Ga", "P", "Ga", "P", "In", "P", "Ga", "P", "Ga", "P", "In", "P", "In", "P", "Ga", "P", "Ga", "P", "In", "P", "In", "P", "Ga", "P", "In", "P", "In", "P", "Ga", "P", "Ga", "P", "Ga", "P", "Ga", "P", "In", "P", "Ga", "P", "Ga", "P"], "positions_A": [[7.99, 0.0, 0.999], [7.99, 1.412, 2.996], [1.998, 2.825, 2.996], [1.998, 4.238, 0.999], [7.99, 0.0, 4.994], [7.99, 1.412, 6.992], [1.998, 2.825, 6.992], [1.998, 4.238, 4.994], [7.99, 0.0, 8.989], [7.99, 1.412, 10.987], [1.998, 2.825, 10.987], [1.998, 4.238, 8.989], [7.99, 0.0, 12.984], [7.99, 1.412, 14.982], [1.998, 2.825, 14.982], [1.998, 4.238, 12.984], [7.99, 5.65, 0.999], [7.99, 7.062, 2.996], [1.998, 8.475, 2.996], [1.998, 9.888, 0.999], [7.99, 5.65, 4.994], [7.99, 7.062, 6.992], [1.998, 8.475, 6.992], [1.998, 9.888, 4.994], [7.99, 5.65, 8.989], [7.99, 7.062, 10.987], [1.998, 8.475, 10.987], [1.998, 9.888, 8.989], [7.99, 5.65, 12.984], [7.99, 7.062, 14.982], [1.998, 8.475, 14.982], [1.998, 9.888, 12.984], [3.995, 0.0, 0.999], [3.995, 1.412, 2.996], [5.993, 2.825, 2.996], [5.993, 4.238, 0.999], [3.995, 0.0, 4.994], [3.995, 1.412, 6.992], [5.993, 2.825, 6.992], [5.993, 4.238, 4.994], [3.995, 0.0, 8.989], [3.995, 1.412, 10.987], [5.993, 2.825, 10.987], [5.993, 4.238, 8.989], [3.995, 0.0, 12.984], [3.995, 1.412, 14.982], [5.993, 2.825, 14.982], [5.993, 4.238, 12.984], [3.995, 5.65, 0.999], [3.995, 7.062, 2.996], [5.993, 8.475, 2.996], [5.993, 9.888, 0.999], [3.995, 5.65, 4.994], [3.995, 7.062, 6.992], [5.993, 8.475, 6.992], [5.993, 9.888, 4.994], [3.995, 5.65, 8.989], [3.995, 7.062, 10.987], [5.993, 8.475, 10.987], [5.993, 9.888, 8.989], [3.995, 5.65, 12.984], [3.995, 7.062, 14.982], [5.993, 8.475, 14.982], [5.993, 9.888, 12.984], [7.95, 0.046, 16.939], [7.879, 1.441, 19.054], [2.011, 2.847, 19.008], [2.094, 4.213, 16.866], [7.952, 0.072, 20.988], [7.99, 1.553, 22.848], [2.014, 2.864, 22.882], [1.993, 4.344, 21.053], [7.961, 5.598, 16.939], [0.002, 6.95, 19.072], [2.023, 8.447, 19.031], [1.997, 9.886, 16.981], [7.953, 5.603, 20.984], [7.886, 7.064, 22.825], [2.021, 8.447, 22.881], [2.005, 10.099, 20.957], [4.032, 0.049, 16.936], [4.103, 1.418, 19.065], [5.976, 2.84, 19.016], [5.908, 4.106, 16.977], [4.026, 0.064, 20.987], [3.995, 1.53, 22.831], [5.978, 2.852, 22.892], [5.991, 4.235, 20.954], [4.038, 5.574, 16.937], [3.998, 6.857, 18.967], [5.971, 8.444, 19.02], [5.99, 9.766, 16.867], [4.027, 5.595, 20.978], [4.104, 6.972, 22.919], [5.975, 8.444, 22.88], [5.976, 9.979, 21.059], [7.95, 0.046, 24.89], [7.879, 1.441, 27.005], [2.011, 2.847, 26.958], [2.094, 4.213, 24.816], [7.952, 0.072, 28.939], [7.99, 1.553, 30.799], [2.014, 2.864, 30.833], [1.993, 4.344, 29.004], [7.961, 5.598, 24.89], [0.002, 6.95, 27.023], [2.023, 8.447, 26.982], [1.997, 9.886, 24.932], [7.953, 5.603, 28.935], [7.886, 7.064, 30.775], [2.021, 8.447, 30.832], [2.005, 10.099, 28.908], [4.032, 0.049, 24.887], [4.103, 1.418, 27.016], [5.976, 2.84, 26.967], [5.908, 4.106, 24.928], [4.026, 0.064, 28.937], [3.995, 1.53, 30.782], [5.978, 2.852, 30.842], [5.991, 4.235, 28.905], [4.038, 5.574, 24.888], [3.998, 6.857, 26.918], [5.971, 8.444, 26.971], [5.99, 9.766, 24.818], [4.027, 5.595, 28.928], [4.104, 6.972, 30.87], [5.975, 8.444, 30.831], [5.976, 9.979, 29.01]]}, "superlattice_after_relaxing": {"cell_A": [[7.99, 0.0, 0.0], [0.0, 11.3, 0.0], [0.0, 0.0, 31.882]], "symbols": ["Ge", "Ge", "Ge", "Ge", "Ge", "Ge", "Ge", "Ge", "Ge", "Ge", "Ge", "Ge", "Ge", "Ge", "Ge", "Ge", "Ge", "Ge", "Ge", "Ge", "Ge", "Ge", "Ge", "Ge", "Ge", "Ge", "Ge", "Ge", "Ge", "Ge", "Ge", "Ge", "Ge", "Ge", "Ge", "Ge", "Ge", "Ge", "Ge", "Ge", "Ge", "Ge", "Ge", "Ge", "Ge", "Ge", "Ge", "Ge", "Ge", "Ge", "Ge", "Ge", "Ge", "Ge", "Ge", "Ge", "Ge", "Ge", "Ge", "Ge", "Ge", "Ge", "Ge", "Ge", "In", "P", "In", "P", "Ga", "P", "Ga", "P", "In", "P", "In", "P", "Ga", "P", "In", "P", "In", "P", "Ga", "P", "Ga", "P", "Ga", "P", "Ga", "P", "In", "P", "Ga", "P", "Ga", "P", "In", "P", "In", "P", "Ga", "P", "Ga", "P", "In", "P", "In", "P", "Ga", "P", "In", "P", "In", "P", "Ga", "P", "Ga", "P", "Ga", "P", "Ga", "P", "In", "P", "Ga", "P", "Ga", "P"], "positions_A": [[7.968, 0.097, 0.963], [7.98, 1.554, 2.943], [1.997, 2.966, 2.97], [1.994, 4.292, 0.922], [7.991, 0.127, 4.938], [7.99, 1.548, 6.937], [1.998, 2.962, 6.965], [1.996, 4.369, 4.968], [7.99, 0.136, 8.937], [7.993, 1.53, 10.944], [1.996, 2.951, 10.964], [1.997, 4.37, 8.968], [7.996, 0.136, 12.955], [7.994, 1.554, 14.94], [2.019, 2.931, 14.911], [2.002, 4.39, 12.947], [7.969, 5.702, 0.96], [7.987, 7.195, 2.924], [1.996, 8.615, 2.995], [1.996, 10.021, 1.016], [7.992, 5.788, 4.932], [7.991, 7.196, 6.936], [1.998, 8.606, 6.99], [1.997, 10.008, 4.995], [7.99, 5.783, 8.932], [7.992, 7.201, 10.92], [1.997, 8.615, 10.976], [1.999, 10.027, 8.977], [7.994, 5.794, 12.909], [7.989, 7.151, 14.92], [2.026, 8.51, 14.941], [2.01, 10.015, 12.989], [4.013, 0.098, 0.971], [4.001, 1.554, 2.947], [5.989, 2.968, 2.986], [5.991, 4.26, 0.922], [3.991, 0.126, 4.937], [3.995, 1.548, 6.931], [5.992, 2.964, 6.971], [5.992, 4.381, 4.976], [3.998, 0.138, 8.927], [3.998, 1.546, 10.92], [5.999, 2.951, 10.991], [5.996, 4.366, 8.983], [3.997, 0.138, 12.908], [3.998, 1.518, 14.902], [5.977, 2.929, 14.964], [5.994, 4.393, 12.985], [4.012, 5.702, 0.932], [3.995, 7.192, 2.912], [5.99, 8.614, 2.968], [5.989, 9.935, 0.92], [3.99, 5.788, 4.932], [3.994, 7.192, 6.947], [5.992, 8.606, 6.969], [5.99, 10.015, 4.971], [3.998, 5.782, 8.957], [3.998, 7.206, 10.954], [5.997, 8.616, 10.968], [5.993, 10.024, 8.964], [3.997, 5.795, 12.953], [4.008, 7.058, 15.044], [5.974, 8.511, 14.921], [5.987, 10.024, 12.978], [7.973, -0.045, 16.97], [7.883, 1.304, 19.111], [2.008, 2.709, 19.036], [2.089, 4.142, 16.921], [7.951, -0.056, 21.041], [7.99, 1.418, 22.9], [2.012, 2.73, 22.916], [1.993, 4.208, 21.085], [7.968, 5.559, 16.966], [0.002, 6.819, 19.149], [2.017, 8.308, 19.023], [1.998, 9.73, 16.932], [7.952, 5.465, 21.05], [7.885, 6.934, 22.882], [2.018, 8.323, 22.881], [2.003, 9.972, 20.949], [4.014, -0.045, 16.96], [4.096, 1.281, 19.116], [5.974, 2.699, 19.044], [5.906, 4.062, 17.046], [4.024, -0.065, 21.039], [3.993, 1.394, 22.888], [5.977, 2.716, 22.92], [5.989, 4.099, 20.985], [4.018, 5.526, 17.0], [3.994, 6.736, 19.053], [5.973, 8.304, 19.056], [5.994, 9.695, 16.931], [4.026, 5.461, 21.041], [4.103, 6.85, 22.963], [5.976, 8.317, 22.909], [5.976, 9.851, 21.089], [7.952, -0.085, 24.944], [7.881, 1.326, 27.051], [2.014, 2.724, 26.981], [2.094, 4.088, 24.843], [7.954, -0.066, 28.968], [7.988, 1.387, 30.864], [1.996, 2.751, 30.907], [1.996, 4.196, 29.039], [7.962, 5.473, 24.951], [0.003, 6.817, 27.095], [2.026, 8.31, 26.991], [1.997, 9.751, 24.942], [7.955, 5.457, 29.005], [7.891, 6.951, 30.849], [1.994, 8.413, 30.883], [2.002, 9.979, 28.894], [4.03, -0.084, 24.95], [4.105, 1.296, 27.078], [5.976, 2.717, 26.973], [5.907, 3.981, 24.944], [4.028, -0.069, 28.999], [3.995, 1.394, 30.878], [5.993, 2.748, 30.867], [5.991, 4.091, 28.908], [4.036, 5.447, 24.916], [3.998, 6.722, 26.941], [5.97, 8.308, 26.988], [5.991, 9.64, 24.846], [4.027, 5.457, 28.946], [4.09, 6.953, 30.807], [5.99, 8.398, 30.889], [5.985, 9.852, 29.011]]}, "run_times": ["r²SCAN+rVV10 relaxation of a strained layer in VASP, 2 runs (4 to 32 atoms): 65 to 1,941 s each on 16 vCPUs (AMD EPYC, Intel Xeon).", "r²SCAN and HSE06 levels of a strained layer in VASP, 2 runs (4 to 32 atoms): 246 to 2,171 s each on 16 vCPUs (AMD EPYC, Intel Xeon).", "r²SCAN levels of a strained layer, without and with spin–orbit coupling, in VASP, 2 runs (4 to 32 atoms): 62 to 725 s each on 16 vCPUs (AMD EPYC, Intel Xeon).", "r²SCAN relaxation of the superlattice in VASP (128 atoms): 2,867 s on 60 vCPUs (Intel Xeon)."]}